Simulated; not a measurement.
{"formula": "Rb3UNp2S6", "space_group": "C2/m", "property": "effective masses", "method": {"name": "r²SCAN+rVV10 without spin–orbit coupling or phonons, as the bare bands' conductivity masses, averaged over each edge's carriers at 300 K", "program": "The DFT code and BoltzTraP2 26.3.1", "known_error": "We have no test on magnets or on f bands, whose masses depend strongly on the functional."}, "notes": ["A carrier's mass is the harmonic mean over directions.", "The distance to the next band is the least at one k-point, among the states within 0.1 eV of the edge.", "A density-of-states mass is that of one band with both spins which would hold as many carriers.", "The moments are held in their order, which a real crystal may have lost at 300 K. Another order, even of nearly the same energy, can halve or double a heavy mass.", "Values are capped at 50 mₑ. A heavier mass is only rough, and the interpolation's noise can make it far too light.", "In reality an actinide's 5f bands are much changed by spin–orbit coupling and by correlation, which are left out, so the figures for any edge that is made of them are only a rough guide.", "Coordinates of k are in the reciprocal axes of the conventional cell.", "The remaining notes are on the crystal's structure and ground state.", "A partly filled 5f shell has several states in r²SCAN, and a calculation can end in one that is up to 0.1 eV per atom above the lowest, with another gap and another ranking of the magnetic orders.", "The ground state's moments on uranium and neptunium are the spins alone, without the orbital moments that spin–orbit coupling brings. The real moments on uranium and neptunium, and their order, may be quite different, or they may vanish.", "r²SCAN puts the filled 5f levels of uranium and neptunium too high and the empty ones too low, so the real gap may be much wider than r²SCAN's.", "With spin–orbit coupling a gap in r²SCAN+rVV10 is usually too narrow, so it needn't be nearer the real one than the gap without.", "r²SCAN+rVV10 can choose the wrong magnetic order, or give one to a crystal that really has none."], "caution": "Some of these results are doubtful; see the notes after them.", "values": {"electron_mass_mₑ": 0.36, "electron_masses_by_direction_mₑ": {"along a": 0.28, "along b": 0.29, "normal to the ab plane": 0.75}, "electron_density_of_states_mass_mₑ": 0.61, "effective_density_of_conduction_states_at_300_K_per_cm3": 1.2e+19, "conduction_bottom_at": "zone-boundary point k = (0.5, 0.5, −0.5)", "distance_to_the_next_conduction_band_of_its_spin_eV": 0.39, "distance_to_the_conduction_bottom_of_the_other_spin_eV": 0.48, "hole_mass_mₑ": 2.9, "hole_masses_by_direction_mₑ": {"along a": 1.9, "along b": 2.0, "normal to the ab plane": "over 50"}, "hole_density_of_states_mass_mₑ": 5.6, "effective_density_of_valence_states_at_300_K_per_cm3": 3.3e+20, "valence_top_at": "Γ", "distance_to_the_next_valence_band_of_its_spin_eV": 0.01, "distance_to_the_valence_top_of_the_other_spin_eV": 2.68}, "structure": {"cell": {"a": 7.199, "b": 12.478, "c": 8, "beta": 107.46}, "sites": [["Rb", "2a", 0, 0, 0], ["Rb", "4g", 0, 0.3326, 0], ["U", "2d", 0, 0.5, 0.5], ["Np", "4h", 0, 0.1665, 0.5], ["S", "4i", 0.2339, 0, 0.6981], ["S", "8j", 0.232, 0.3338, 0.698]], "relaxed_in": "r²SCAN+rVV10", "starting_structure": "a calculated one from the Alexandria database"}, "ground_state": {"method": "r²SCAN+rVV10", "program": "dft", "energy_above_hull_meV_per_atom": 0, "magnetic_order": "ferromagnetic", "kind_of_order_is_decided_in_this_method": false}, "notes_on_the_results": {"notes": ["Spin–orbit coupling, which is left out, takes much of r²SCAN+rVV10's gap, so the real masses may be far from these, and even several times lighter.", "The valence band comes within 0.02 eV of its top at the zone-boundary point k = (0.5, 0.5, −0.5) too.", "Holes, whose edge lies at Γ: 1.90 mₑ along a, 2.05 along b and 80 normal to the ab plane, with a harmonic mean of 2.92. Their band comes within 0.02 eV of that edge at the zone-boundary point k = (0.5, 0.5, −0.5), where the gap counts as direct. Their density-of-states mass, that of one band with both spins which would hold as many carriers as all their valleys do, is 5.59 mₑ. At the edge's own wavevector, the next band of its spin lies 0.09 eV lower. Among the states within 0.1 eV of the edge, that vertical distance falls to about 0.01 eV. The other spin's edge lies about 2.68 eV lower.", "HSE06 puts the valence top near k = (0.33, 1, −0.33), so the holes' masses may differ from these.", "The gap of these bands, 0.13 eV, is well under HSE06's, 0.75, so a light band's mass is probably too light.", "The remaining notes are on the crystal's structure and ground state.", "A distortion to a lower symmetry shifts atoms by up to 0.01 Å, which is averaged out in the structure that is given."]}, "run_times": {"this_property": ["r²SCAN+rVV10 single point with band energies, 5 runs (12 atoms, 120 k-points, spin-polarised): from 8.5 min (bands at 320 k-points) to 21 min (bands at 92 k-points) on 16 vCPUs, summing to 76 min.", "BoltzTraP2, band interpolation and Boltzmann transport (12 atoms, 6 bands, 616 irreducible k-points): 7 s on 4 vCPUs (AMD EPYC).", "Together these used 20 vCPU-hours."]}}